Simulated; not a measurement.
{"formula": "C12H14I2N2O8", "space_group": "P-1", "property": "refractive index and optical absorption", "method": {"name": "r²SCAN+rVV10 by independent particles, moved to HSE06's gap, without excitons, local fields, phonons or spin–orbit coupling", "program": "dft", "known_error": "In our tests on three crystals of molecules or rare-gas atoms the refractive index was 6 to 9% too high, partly because their relaxed cells are denser than the measured ones."}, "notes": ["Local fields, which are strong in a molecule or a molecular ion, would lower the index most along its bonds, and can halve the birefringence, though they hardly changed a carbonate's. If p, d or f levels of I form a band edge, spin–orbit coupling mixes them, which can brighten a weak or forbidden transition, though not one that parity forbids.", "The onsets rest on HSE06's gap, which is too narrow in such crystals, and leave out excitons, which lower a real edge and so take back much of that error, or reverse it. In our two tests, that gap lay 0.3 and 0.4 eV above the measured edge of absorption.", "Coordinates of k are in the reciprocal axes of the conventional cell.", "The remaining notes are on the crystal's structure and ground state.", "In a crystal of molecules, the gap in r²SCAN+rVV10 was typically 35 to 45% narrower than by G₀W₀ in our tests."], "structure": {"cell": {"a": 6.217, "b": 6.847, "c": 9.927, "alpha": 100.7, "beta": 94.93, "gamma": 97.18}, "sites": [["C", "2i", 0.0603, 0.257, 0.0519], ["C", "2i", 0.048, 0.6089, 0.5303], ["C", "2i", 0.1323, 0.6765, 0.9105], ["C", "2i", 0.1804, 0.2787, 0.2908], ["C", "2i", 0.1627, 0.6346, 0.7732], ["C", "2i", 0.2178, 0.2353, 0.1541], ["H", "2i", 0.0272, 0.2889, 0.5246], ["H", "2i", 0.0885, 0.2239, 0.9444], ["H", "2i", 0.2234, 0.633, 0.5264], ["H", "2i", 0.26, 0.6569, 0.9861], ["H", "2i", 0.2955, 0.2653, 0.3757], ["H", "2i", 0.3061, 0.58, 0.7349], ["H", "2i", 0.3696, 0.1838, 0.1281], ["O", "2i", 0.1834, 0.7888, 0.2731], ["O", "2i", 0.406, 0.9428, 0.6348], ["O", "2i", 0.4354, 0.2721, 0.8681], ["O", "2i", 0.4495, 0.3587, 0.5964], ["N", "2i", 0.0085, 0.6581, 0.676], ["I", "2i", 0.4722, 0.8061, 0.2951]], "relaxed_in": "r²SCAN+rVV10", "starting_structure": "a measured one from the Crystallography Open Database"}, "values": {"refractive_index_at_long_wavelengths": 1.75, "electronic_permittivity": 3.07, "refractive_index_at_589_nm": 1.79, "refractive_index_at_589_nm_by_polarisation": {"at 25° from b": 1.65, "at 24° from a": 1.85, "at 18° from c": 1.87}, "birefringence_at_long_wavelengths": 0.196, "birefringence_at_589_nm": 0.217, "abbe_number": 27, "onset_of_direct_absorption_at_1_per_μm_eV": 4.69, "onset_above_band_gap_eV": 0.07, "onset_of_direct_absorption_at_10_per_μm_eV": 4.94, "direct_absorption_at_589_nm_per_μm": 0, "efficiency_of_an_ideal_solar_cell_0.5_μm_thick_by_direct_absorption_percent": 0.0}, "ground_state": {"method": "r²SCAN+rVV10", "program": "dft", "energy_above_hull_meV_per_atom": 579, "magnetic_order": "none"}, "notes_on_the_results": {"notes": ["Every transition is moved up by 1.00 eV, which makes the least direct gap 4.68 eV, as in HSE06. The band gap in HSE06 is 4.62 eV, and without phonons nothing is absorbed between the two.", "The transition across r²SCAN+rVV10's least direct gap, at the zone-boundary point k = (0, 0.5, 0), is weak: its Kane energy 2|p|²/m is 0.38 eV, as a mean over polarisations. That is summed over the 2 transitions within about 0.03 eV of the lowest. The first transition at that point whose mean Kane energy is 1 eV or more lies 0.56 eV higher.", "The polarisations' onsets lie close together: their spread, from where one reaches 1 per μm to where all do, is 0.08 eV.", "Up to 12 eV, the mean ε₂, smoothed by 0.1 eV, has peaks of 4.4 at 5.7 eV and 3.1 at 9.0 eV.", "The remaining notes are on the crystal's structure and ground state.", "Its volume ends 7% smaller than in the measured structure from which it began. The calculation leaves out thermal and zero-point expansion."]}, "run_times": {"this_property": ["HSE06 single point with band energies (38 atoms, 12 k-points, bands at 6 k-points): 28 s on 16 vCPUs (Intel Xeon).", "r²SCAN+rVV10 single point with independent-particle optics (38 atoms, 60 k-points, 174 bands, k·p interpolation between the k-points): 96 s on 16 vCPUs (Intel Xeon).", "r²SCAN+rVV10 single point with independent-particle optics (38 atoms, 60 k-points, 1 k-point for the optics, 60 empty bands): 17 s on 16 vCPUs (AMD EPYC).", "Together these used 38 vCPU-minutes."]}}